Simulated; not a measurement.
{"material": "amorphous Si₇₉H₂₁ at 2.191 g/cm³", "nominal_atomic_percent": {"H": 21.0, "Si": 79.0}, "how_its_cells_were_made": "Learned potentials (NEPs) cooled 6 melts of about 114 atoms (starting temperature 2100 to 2200 K) at 4.5 to 78 K/ps, at the stated density. Of several coolings of each, the amorphous one of lowest energy was annealed by the learned potential PET-MAD. The amorphous ones were 6 from NEP89. VASP, in r²SCAN+rVV10 without spin, then relaxed each glass's atoms at 0 K. Springs hindered gas molecules from forming while it was hot. The density is an input. So fast a quench leaves far more dangling bonds than a real film has, and the composition may really crystallise or unmix.", "cell": "Number 1 of 6. One cell's values scatter about the glass's.", "atoms_in_the_cell": {"H": 24, "Si": 91}, "structure": {"method": "A learned potential's quench, last relaxed in r²SCAN+rVV10 by our DFT code.", "cubic_cell_side_angstrom": 12.505, "positions_angstrom": {"H": [[1.6, 10.97, 3.87], [1.42, 0.61, 1.24], [6.98, 6.46, 5.52], [10.37, 7.34, 1.44], [10.08, 8.95, 3.34], [1.62, 8.87, 1.93], [8.88, 5.75, 0.57], [4.6, 7.72, 5.19], [0.85, 4.87, 1.55], [9.04, 5.12, 2.62], [5.4, 9.63, 6.19], [10.79, 5.81, 12.45], [10.27, 4.0, 1.16], [6.26, 4.85, 2.32], [9.94, 11.51, 3.36], [6.49, 8.28, 4.48], [5.65, 6.14, 3.58], [8.69, 8.5, 4.85], [3.22, 7.46, 2.48], [1.92, 4.48, 2.98], [3.18, 4.52, 0.95], [0.72, 7.35, 1.04], [0.25, 4.45, 4.61], [11.31, 9.75, 5.14]], "Si": [[11.71, 3.43, 4.94], [12.14, 12.19, 5.98], [11.53, 0.71, 10.25], [0.12, 9.99, 12.0], [0.02, 7.01, 3.8], [5.27, 11.18, 12.25], [10.7, 10.54, 0.74], [6.6, 10.05, 6.98], [8.12, 11.29, 5.68], [8.41, 4.38, 3.74], [7.79, 0.14, 9.31], [3.97, 7.24, 8.21], [4.0, 0.54, 4.32], [8.75, 3.91, 7.51], [11.18, 2.82, 1.12], [0.58, 11.43, 10.29], [12.21, 10.87, 2.48], [11.74, 6.14, 11.36], [2.74, 7.41, 11.05], [10.66, 6.28, 9.37], [4.91, 1.09, 7.82], [8.48, 11.15, 3.41], [6.04, 1.83, 1.59], [5.36, 3.98, 5.96], [2.66, 12.43, 10.19], [4.0, 2.1, 2.64], [0.8, 3.64, 0.71], [5.53, 1.66, 5.68], [3.85, 10.45, 1.45], [11.01, 6.46, 5.6], [6.35, 4.04, 1.09], [5.89, 11.59, 8.56], [8.52, 1.65, 7.58], [1.68, 4.85, 7.61], [10.18, 1.47, 12.0], [2.48, 5.37, 9.78], [3.91, 3.73, 10.54], [4.4, 4.71, 0.09], [10.09, 4.05, 9.32], [4.36, 8.16, 1.8], [0.23, 1.89, 6.23], [7.03, 1.83, 10.62], [1.28, 2.63, 8.07], [4.43, 10.78, 3.71], [8.83, 3.19, 11.09], [10.18, 11.34, 6.84], [3.29, 1.7, 11.51], [9.39, 8.29, 9.29], [6.75, 6.83, 11.12], [8.39, 8.54, 11.39], [5.43, 0.98, 12.08], [2.67, 3.58, 3.88], [0.65, 4.37, 11.03], [11.06, 2.01, 3.27], [9.96, 0.2, 8.64], [7.77, 1.06, 5.53], [9.24, 7.88, 6.08], [7.78, 9.51, 1.98], [5.94, 8.97, 3.29], [10.58, 9.2, 7.47], [9.55, 8.47, 0.93], [4.39, 10.84, 10.17], [1.81, 1.46, 4.55], [3.44, 7.11, 5.9], [2.65, 0.75, 8.03], [5.58, 2.88, 9.21], [4.71, 6.99, 12.31], [3.18, 9.03, 9.45], [7.63, 8.06, 7.76], [0.26, 8.4, 7.35], [9.81, 4.51, 5.55], [11.5, 9.1, 3.8], [0.66, 7.74, 12.1], [12.22, 6.19, 7.61], [6.13, 6.58, 8.81], [3.22, 4.83, 5.8], [2.44, 10.24, 4.87], [7.86, 0.53, 2.21], [7.91, 5.02, 12.21], [6.54, 4.49, 7.9], [6.51, 5.43, 4.56], [12.44, 0.24, 3.74], [1.75, 11.46, 6.78], [2.25, 1.85, 1.06], [1.43, 8.17, 5.32], [9.02, 12.17, 0.34], [12.12, 2.86, 9.61], [1.29, 10.03, 8.54], [7.46, 10.49, 12.34], [1.57, 10.22, 1.3], [8.77, 2.06, 3.65]]}}, "density": {"method": "It's an input.", "g_per_cm3": 2.19}, "pressure": {"method": "The static pressure at that density, in r²SCAN+rVV10 by our DFT code.", "known_error": "It was within 1.5 GPa of VASP's in 19 films. It depends on the quench, and isn't a prediction of a deposited film's stress.", "gpa": 4.2}, "thermal_conductivity": {"method": "Calculated by the harmonic theory of Allen and Feldman, in r²SCAN+rVV10 without spin, by our plane-wave PAW DFT code. That relaxed the cell's atoms again at its volume, to 0.003 eV/Å, and found its force constants by perturbation theory, at 500 eV and the k-point (¼, ¼, ¼). They were interpolated to 4×4×4 wavevectors. The long-ranged forces of the Born charges are left out in this cell, where the filled and empty levels at that k-point, which may be a defect's, lie within 0.5 eV, and the levels there are smeared by 0.05 eV. A mode's diffusivity sums its couplings to the others by the heat flux, and we gave that sum's delta function a Gaussian's standard deviation of 1.2 meV, which is four spacings of the lower half of the modes. The modes have Bose–Einstein statistics, and the structure is frozen at every temperature. Anharmonicity, the long free paths of sound waves, any electrons' heat and a film's interfaces are left out.", "known_error": "It failed its check, and can read far too low. For 17 films of silicon nitride, silicon and carbon at room temperature, it gave a median 0.7 of the measured value, and 0.4 to 1.0 for eight in ten. It told them apart no better than one constant does. Hydrogenated silicon came out at a third of the measured value, and a bulk diamond-like carbon at under a tenth. Three carbon films read 0.8 to 1.5 at room temperature, and 0.4 to 0.9 at 100 K.", "cautions": ["Some of these results are doubtful; see the notes after them."], "at_300_k_w_per_m_k": 0.638, "along_x_y_and_z_at_300_k_w_per_m_k": [0.723, 0.627, 0.566], "by_temperature_w_per_m_k": {"100 K": 0.388, "150 K": 0.501, "200 K": 0.569, "250 K": 0.611, "300 K": 0.638, "400 K": 0.669, "500 K": 0.685, "600 K": 0.695}, "notes_on_the_results": {"cautions": ["In this cell, halving or doubling the Gaussian changes the value at 100 K by 12%."]}}, "run_times": ["r²SCAN+rVV10 relaxation, perturbation theory and Allen–Feldman sums in our DFT code (115 atoms): 1,570 s on 16 vCPUs (AMD EPYC)."]}